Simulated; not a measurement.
{"formula": "Zr2CO", "space_group": "R3m", "property": "surface energy and work function", "of": {"face": "(1 0 -1 1)", "terminations": ["Zr, with O at 0.66 Å beneath it as cut", "Zr, with C at 1.12 Å beneath it as cut"]}, "method": {"name": "r²SCAN on a slab", "program": "dft", "known_error": "In our r²SCAN tests, work functions were 0.2 eV too low on average and up to 0.7 (37 faces of 16 crystals), and five elements' mean surface energies within 21% of measurement; compounds' are untested."}, "notes": ["The surface stress is rough: in our test on one face of a metal, it went from 0.8 to 1.9 N/m with the mesh and the thickness.", "The slab's two sides differ, so its energy and stress are their means, and any pair of numbers is in the order of the terminations.", "The slab is bare and stoichiometric. A learned potential (PET-OMat) chose its cut and starting positions, from which r²SCAN relaxed it, with its middle held. A reconstruction may have been missed, and no other thickness was tried."], "structure": {"cell": {"a": 3.226, "c": 17.039}, "sites": [["Zr", "3a", 0, 0, 0], ["Zr", "3a", 0, 0, 0.1832], ["C", "3a", 0, 0, 0.5883], ["O", "3a", 0, 0, 0.7611]], "relaxed_in": "r²SCAN", "starting_structure": "a calculated one from the Alexandria database", "slab": {"atoms": 24, "thickness_A": 16.5, "surface_cell": {"a": 3.23, "b": 5.98, "gamma": 105.7}}}, "values": {"mean_surface_energy_J_per_m2": 2.14, "work_function_eV": [3.41, 3.67], "mean_tensile_surface_stress_averaged_over_directions_N_per_m": 1.6, "outer_atoms_move_out_from_slab_middle_A": [{"Zr": -0.31}, {"Zr": -0.2}]}, "ground_state": {"method": "r²SCAN", "program": "dft", "energy_above_hull_meV_per_atom": 85, "magnetic_order": "none"}, "notes_on_the_results": {"notes": ["The cut breaks 26.9 Zr–Zr (3.12 to 3.23 Å), 16.2 Zr–O (2.40 to 2.46 Å) and 10.8 Zr–C (2.23 to 2.29 Å) bonds per nm², for the two new faces together.", "The remaining notes are on the crystal's structure and ground state.", "Another structure of this formula, one built by analogy with a form of Zr₆C₃O₂N, in space group R-3m, lies 58 meV per atom below the crystal."]}, "run_times": {"this_property": ["The learned potential PET-OMat, first guess at the structure, which DFT may not use (4 atoms): 6 s on 4 vCPUs (Intel Xeon).", "The learned potential PET-OMat, screening and relaxations of candidate slabs, 3 runs (at most 112 atoms): from 65 s (1 face) to 2.0 min (12 faces) on 16 vCPUs (AMD EPYC), summing to 4.2 min.", "r²SCAN relaxation in a fixed cell, 3 runs (cell with vacuum): from 6 s (12 atoms, 144 k-points, 5 steps) to 74 s (24 atoms, 84 k-points, 7 steps) on 16 vCPUs, summing to 2.1 min.", "r²SCAN single point, 4 runs: from 18 s (12 atoms, 289 k-points, cell with vacuum) to 1.9 min (4 atoms, 4,250 k-points) on 4 vCPUs (Intel Xeon), summing to 5.0 min.", "r²SCAN single point, 2 runs (24 atoms, 170 k-points, cell with vacuum): 17 to 87 s each on 16 vCPUs.", "Together these used 2.5 vCPU-hours.", "These runs were for 3 cuts of its faces together."]}}